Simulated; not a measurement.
{"formula": "K2PdBr4Cl2", "space_group": "C2/m", "property": "Bader charges", "method": {"name": "r²SCAN+rVV10, with Bader's analysis of the density", "program": "our DFT code", "known_error": "In our tests on over 100 crystals, our DFT code's and VASP's mean charges of an element differed by 0.01 e in the median, and by about 0.3 e at most, in perchlorates, where our DFT code's match a calculation with all the electrons."}, "notes": ["A Bader charge is not an oxidation state: in a salt it's usually smaller, and in an alloy it also counts how the atoms share the space.", "Our own script averages the atoms' charges, and gives any maximum of the density on a bond between two like atoms of a non-metal or metalloid to those atoms."], "caution": "The crystal's structure or ground state is in some doubt; see the notes after the results.", "values": {"mean_charges_e": {"K": 0.87, "Pd": 0.82, "Br": -0.39, "Cl": -0.49}, "mean_basin_volumes_Å3": {"K": 21.3, "Pd": 13.5, "Br": 33.9, "Cl": 28.9}}, "structure": {"cell": {"a": 12.129, "b": 7.106, "c": 7.294, "beta": 127.44}, "sites": [["K", "4i", 0.2482, 0, 0.7703], ["Pd", "2a", 0, 0, 0], ["Br", "8j", 0.0253, 0.2451, 0.2654], ["Cl", "4i", 0.2395, 0, 0.1966]], "relaxed_in": "r²SCAN+rVV10", "starting_structure": "a calculated one, made by putting other elements into a structure from the Materials Project or the Crystallography Open Database and relaxing it with the learned potential PET-OMat"}, "ground_state": {"method": "r²SCAN+rVV10", "program": "our DFT code", "energy_above_hull_meV_per_atom": 3, "magnetic_order": "none"}, "notes_on_the_results": {"notes": ["The remaining notes are on the crystal's structure and ground state.", "In our tests on compounds of Rh, Ir, Pd, Pt or Au with oxygen or a halogen, so narrow a gap in r²SCAN+rVV10 was typically 45 to 65% narrower than HSE06's, which may itself be too wide."]}, "run_times": {"this_property": ["Our DFT code, r²SCAN+rVV10 single point with Bader charges (9 atoms, 144 k-points): 66 s on 4 vCPUs (Intel Xeon)."]}}